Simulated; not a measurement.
{"series": "Interstitial H, in a stack of amorphous SiO₂ between Mo(110) electrodes with 1.8 more O per nm², by its depth", "what_changes": "its depth", "about": "These values are gathered from the members' own records, and the series may have further members that aren't given here. A pair of members is compared in the methods that have both. The methods disagree on it if two put it in opposite orders, each by more than any stated margin, and it's otherwise too close to tell if one is within that margin. Signs are counted likewise. A percentage is null where the mean size is within the margin. Agreement between methods doesn't show that they're right.", "quantities": [{"quantity": "the formation energy at the electrode's Fermi level, with atoms from their elements, in eV"}, {"quantity": "the shift of the electron barrier at the nearer interface, in eV", "methods_and_checks": ["Plane-wave PAW DFT, with waves that fade out about a cutoff of 510 eV and end at 561, a shifted 2×2×1 k-mesh and 0.2 eV of Gaussian smearing, extrapolated to none. The meta-GGA r²SCAN relaxed all the atoms, and so did the screened hybrid HSE06 for a defect that was put over 3.5 Å into the oxide. The other values, with the meta-GGA LAK's and the GGA PBEsol's, are single points on r²SCAN's structures. Each functional's last run had a search for lower electronic states, and a free spin unless a note says otherwise. A hybrid gives the oxide the widest gap of these, and is the least suited to the metal. Against 10 measured barriers for electrons, in stacks with stoichiometric interfaces, HSE06 was 1.34 eV off on average (42% of their size), mostly too low. That failed our check, as it did no better between like cases than predicting no change. Against 8 measured barriers for electrons, in stacks with oxidised interfaces, HSE06 was 0.80 eV off on average (25% of their size), mostly too low. That failed our check, as it did no better between like cases than predicting no change. A defect's shift of the barrier had the measured sign in 9 of 9 cases in HSE06, as a median over sites, though 7 of those medians were under 0.1 eV. No formation energy or size of a shift was checked. The members also differ in their sites' own bonding. The cell is neutral, so any charge on the defect comes from the electrodes, whose Fermi level sets it. Every value is for this cell's 8.9 × 10¹³ defects per cm², with no correction to a lone defect. Inside the oxide that density favours smaller charges, lowers a positive defect's levels and raises a negative one's. No value has vibrations or temperature. "], "members": [{"member": "3.8 Å inside the electrode from interface 1", "note": "In r²SCAN the bonding also changed over 5 Å from the defect (Mo7–O154 and Mo11–O122), which is particular to this model, and the bands' shifts include that dipole. ", "HSE06": -0.03, "LAK": -0.03, "r²SCAN": -0.03, "PBEsol": -0.03}, {"member": "1.0 Å from the electrode's outer plane at interface 1", "HSE06": 0.03, "LAK": 0.03, "r²SCAN": 0.02, "PBEsol": 0.02}], "agreement": {"margin": 0.02, "all methods": {"on_each_member's_sign": {"agree": 1, "disagree": 0, "too_close_to_tell": 1}, "on_each_pair's_order": {"agree": 1, "disagree": 0}}, "LAK against HSE06": {"on_each_member's_sign": {"agree": 2, "disagree": 0}, "on_each_pair's_order": {"agree": 1, "disagree": 0}, "mean_difference": 0.0, "mean_absolute_difference_as_percent_of_the_mean_size": 0.0, "mean_absolute_difference_in_changes_between_members_as_percent_of_their_mean_size": 0.0}, "r²SCAN against HSE06": {"on_each_member's_sign": {"agree": 1, "disagree": 0, "too_close_to_tell": 1}, "on_each_pair's_order": {"agree": 1, "disagree": 0}, "mean_difference": -0.005, "mean_absolute_difference_as_percent_of_the_mean_size": 16.7, "mean_absolute_difference_in_changes_between_members_as_percent_of_their_mean_size": 16.7}, "PBEsol against HSE06": {"on_each_member's_sign": {"agree": 1, "disagree": 0, "too_close_to_tell": 1}, "on_each_pair's_order": {"agree": 1, "disagree": 0}, "mean_difference": -0.005, "mean_absolute_difference_as_percent_of_the_mean_size": 16.7, "mean_absolute_difference_in_changes_between_members_as_percent_of_their_mean_size": 16.7}}}]}